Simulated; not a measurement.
{"material": "amorphous Ti₀.₇Si₀.₃O₂ on 4H-SiC", "family": "amorphous insulators on GaN and silicon carbide", "design": {"channel": "4H-SiC", "host": "Ti", "guest": "Si", "share": 0.3, "nitrogen": 0}, "what": "one periodic stack of amorphous Ti₀.₇Si₀.₃O₂ and 4H-SiC(0001), with two interfaces", "formula": "Ti23C120H24O78Si130", "method": "Quenched from the melt with the learned potential PET-MAD, and partly relaxed in r²SCAN with the channel's inner planes held. The barriers use this stack's line-up, HSE06 edges for the channel, and dielectric-dependent PBE0 edges for the vibrating glass. The channel is two mirrored halves, whose backs are capped with hydrogen and face each other across a gap.", "check_against_measurements": {"summary": "Barriers for holes were compared with 18 photoemission values from three groups, mostly of simple oxides on GaN. A change of insulator within one group's values was 0.63 eV off, against 1.03 eV for predicting no change, but among the metal oxides alone it was hardly better than predicting no change. Barriers for electrons failed the same check (1.6 eV off, no better than no change), and oxynitrides, the interface's own dipole and the other properties are unchecked.", "properties": {"barrier for holes": {"bar": "missed, with an error in a change of 0.63 eV, where 0.5 was allowed and predicting no change gives 1.03", "least_change_taken_as_resolved": "0.65 eV"}}, "failed": {"barrier for electrons": "an error in a change of 1.63 eV, against a bar of 0.50 and 1.60 for predicting no change"}}, "known_limit": "Against 12 measured cases on GaN and SiC, ten of this method's conduction edges were within about 0.8 eV, as often high as low. MgO's was about 3 eV too low, and that of an oxide of Al and Ti 1.5 eV too high. So a change in the barrier for electrons between insulators was no better than predicting none.", "caveats": ["By our own rule, a cell is partly crystallised if its cations' strongest Bragg peak is over half a perfect crystal's. Glassy ones have 0.15 to 0.4 of it, and some lie between.", "The hybrid's gaps of these glasses can miss those of real films by about 2 eV either way. Silica's is 9.9 eV against a measured 8.9 (Afanas'ev and Stesmans, 2000), and MgO's barriers on GaN are 2.3 eV for holes and 0.1 for electrons, against a measured 1.2 and 2.8 (Supardan and colleagues, 2019)."], "quench_ps": 13.8, "partly_crystallised": false, "strongest_bragg_peak_of_the_cations": 0.221, "barriers_ev": {"electrons": -0.023, "holes": 2.792}, "r2scan_gap_at_one_k_point_ev": 1.772, "largest_force_left_ev_angstrom": 0.121, "structure_from_learned_potential": {"lattice_angstrom": [[9.228, 5.328, 0.0], [-9.228, 5.328, 0.0], [0.0, 0.0, 45.591]], "sites_fractional": [["Si", 0.9963, 0.501, 0.6006], ["Si", 0.1663, 0.8304, 0.6015], ["Si", 0.995, 0.0006, 0.6027], ["Si", 0.1677, 0.3436, 0.6027], ["Si", 0.3343, 0.6673, 0.6001], ["Si", 0.3357, 0.1704, 0.6021], ["Si", 0.5028, 0.5069, 0.6003], ["Si", 0.6665, 0.8362, 0.6007], ["Si", 0.4942, 0.9964, 0.5997], ["Si", 0.6639, 0.3359, 0.5998], ["Si", 0.8339, 0.6677, 0.6011], ["Si", 0.8251, 0.1653, 0.601], ["C", 0.1662, 0.6655, 0.5868], ["C", 0.3293, 0.0001, 0.5876], ["C", 0.1655, 0.1705, 0.5903], ["C", 0.3339, 0.502, 0.5867], ["C", 0.4995, 0.8334, 0.5862], ["C", 0.4981, 0.3368, 0.5868], ["C", 0.6702, 0.6715, 0.5869], ["C", 0.832, 0.0022, 0.5871], ["C", 0.6605, 0.1663, 0.5866], ["C", 0.8313, 0.5011, 0.5865], ["C", 0.0013, 0.836, 0.5882], ["C", 0.9963, 0.3329, 0.5883], ["Si", 0.1666, 0.6665, 0.5458], ["Si", 0.3323, 0.9999, 0.546], ["Si", 0.1664, 0.1675, 0.5471], ["Si", 0.3332, 0.5, 0.5457], ["Si", 0.5, 0.8332, 0.5454], ["Si", 0.4994, 0.3339, 0.5458], ["Si", 0.6676, 0.6676, 0.5458], ["Si", 0.8332, 0.0002, 0.546], ["Si", 0.6655, 0.1664, 0.5456], ["Si", 0.833, 0.5004, 0.5456], ["Si", 0.0003, 0.834, 0.5464], ["Si", 0.9994, 0.3331, 0.5464], ["C", 0.1667, 0.5, 0.5322], ["C", 0.3333, 0.8333, 0.5322], ["C", 0.1667, 1.0, 0.5322], ["C", 0.3333, 0.3333, 0.5322], ["C", 0.5, 0.6667, 0.5322], ["C", 0.5, 0.1667, 0.5322], ["C", 0.6667, 0.5, 0.5322], ["C", 0.8333, 0.8333, 0.5322], ["C", 0.6667, 1.0, 0.5322], ["C", 0.8333, 0.3333, 0.5322], ["C", 0.0, 0.6667, 0.5322], ["C", 0.0, 0.1667, 0.5322], ["Si", 0.1667, 0.5, 0.4906], ["Si", 0.3333, 0.8333, 0.4906], ["Si", 0.1667, 1.0, 0.4906], ["Si", 0.3333, 0.3333, 0.4906], ["Si", 0.5, 0.6667, 0.4906], ["Si", 0.5, 0.1667, 0.4906], ["Si", 0.6667, 0.5, 0.4906], ["Si", 0.8333, 0.8333, 0.4906], ["Si", 0.6667, 1.0, 0.4906], ["Si", 0.8333, 0.3333, 0.4906], ["Si", 0.0, 0.6667, 0.4906], ["Si", 0.0, 0.1667, 0.4906], ["C", 0.1667, 0.6667, 0.4768], ["C", 0.3333, 0.0, 0.4768], ["C", 0.1667, 0.1667, 0.4768], ["C", 0.3333, 0.5, 0.4768], ["C", 0.5, 0.8333, 0.4768], ["C", 0.5, 0.3333, 0.4768], ["C", 0.6667, 0.6667, 0.4768], ["C", 0.8333, 0.0, 0.4768], ["C", 0.6667, 0.1667, 0.4768], ["C", 0.8333, 0.5, 0.4768], ["C", 0.0, 0.8333, 0.4768], ["C", 0.0, 0.3333, 0.4768], ["Si", 0.1667, 0.6667, 0.4354], ["Si", 0.3333, 0.0, 0.4354], ["Si", 0.1667, 0.1667, 0.4354], ["Si", 0.3333, 0.5, 0.4354], ["Si", 0.5, 0.8333, 0.4354], ["Si", 0.5, 0.3333, 0.4354], ["Si", 0.6667, 0.6667, 0.4354], ["Si", 0.8333, 0.0, 0.4354], ["Si", 0.6667, 0.1667, 0.4354], ["Si", 0.8333, 0.5, 0.4354], ["Si", 0.0, 0.8333, 0.4354], ["Si", 0.0, 0.3333, 0.4354], ["C", 1.0, 0.5, 0.4217], ["C", 0.1667, 0.8333, 0.4217], ["C", 0.0, 0.0, 0.4217], ["C", 0.1667, 0.3333, 0.4217], ["C", 0.3333, 0.6667, 0.4217], ["C", 0.3333, 0.1667, 0.4217], ["C", 0.5, 0.5, 0.4217], ["C", 0.6667, 0.8333, 0.4217], ["C", 0.5, 1.0, 0.4217], ["C", 0.6667, 0.3333, 0.4217], ["C", 0.8333, 0.6667, 0.4217], ["C", 0.8333, 0.1667, 0.4217], ["Si", 1.0, 0.5, 0.3802], ["Si", 0.1667, 0.8333, 0.3802], ["Si", 0.0, 0.0, 0.3802], ["Si", 0.1667, 0.3333, 0.3802], ["Si", 0.3333, 0.6667, 0.3802], ["Si", 0.3333, 0.1667, 0.3802], ["Si", 0.5, 0.5, 0.3802], ["Si", 0.6667, 0.8333, 0.3802], ["Si", 0.5, 1.0, 0.3802], ["Si", 0.6667, 0.3333, 0.3802], ["Si", 0.8333, 0.6667, 0.3802], ["Si", 0.8333, 0.1667, 0.3802], ["C", 0.1667, 0.6667, 0.3663], ["C", 0.3333, 0.0, 0.3663], ["C", 0.1667, 0.1667, 0.3663], ["C", 0.3333, 0.5, 0.3663], ["C", 0.5, 0.8333, 0.3663], ["C", 0.5, 0.3333, 0.3663], ["C", 0.6667, 0.6667, 0.3663], ["C", 0.8333, 0.0, 0.3663], ["C", 0.6667, 0.1667, 0.3663], ["C", 0.8333, 0.5, 0.3663], ["C", 0.0, 0.8333, 0.3663], ["C", 0.0, 0.3333, 0.3663], ["H", 0.1667, 0.6667, 0.3429], ["H", 0.3333, 0.0, 0.3429], ["H", 0.1667, 0.1667, 0.3429], ["H", 0.3333, 0.5, 0.3429], ["H", 0.5, 0.8333, 0.3429], ["H", 0.5, 0.3333, 0.3429], ["H", 0.6667, 0.6667, 0.3429], ["H", 0.8333, 0.0, 0.3429], ["H", 0.6667, 0.1667, 0.3429], ["H", 0.8333, 0.5, 0.3429], ["H", 0.0, 0.8333, 0.3429], ["H", 0.0, 0.3333, 0.3429], ["Si", 0.0042, 0.5039, 0.0014], ["Si", 0.165, 0.8337, 0.002], ["Si", 0.9984, 0.0027, 0.0006], ["Si", 0.1611, 0.333, 0.9981], ["Si", 0.3332, 0.6721, 0.9986], ["Si", 0.3323, 0.1675, 0.9995], ["Si", 0.5021, 0.5026, 0.9997], ["Si", 0.6709, 0.8373, 0.9993], ["Si", 0.499, 0.0055, 0.9983], ["Si", 0.6678, 0.3387, 0.0005], ["Si", 0.8331, 0.6706, 0.0009], ["Si", 0.8321, 0.1716, 0.0015], ["C", 0.1685, 0.6692, 0.0152], ["C", 0.3327, 0.0019, 0.0137], ["C", 0.167, 0.1699, 0.0128], ["C", 0.3323, 0.5015, 0.0112], ["C", 0.5021, 0.8383, 0.0118], ["C", 0.4989, 0.3346, 0.0138], ["C", 0.6664, 0.669, 0.0144], ["C", 0.8332, 0.0045, 0.0143], ["C", 0.6642, 0.1701, 0.0135], ["C", 0.8354, 0.5041, 0.0138], ["C", 0.9983, 0.8353, 0.0143], ["C", 0.0004, 0.336, 0.0146], ["Si", 0.1673, 0.667, 0.0558], ["Si", 0.3337, 0.0005, 0.0551], ["Si", 0.1669, 0.1676, 0.0548], ["Si", 0.3329, 0.5001, 0.0542], ["Si", 0.5003, 0.8344, 0.0543], ["Si", 0.4996, 0.3333, 0.0552], ["Si", 0.6665, 0.6671, 0.0554], ["Si", 0.8332, 0.0007, 0.0554], ["Si", 0.6657, 0.167, 0.0551], ["Si", 0.8337, 0.5008, 0.0554], ["Si", 0.9993, 0.8334, 0.0556], ["Si", 0.0005, 0.3338, 0.0555], ["C", 0.1667, 0.5, 0.0689], ["C", 0.3333, 0.8333, 0.0689], ["C", 0.1667, 1.0, 0.0689], ["C", 0.3333, 0.3333, 0.0689], ["C", 0.5, 0.6667, 0.0689], ["C", 0.5, 0.1667, 0.0689], ["C", 0.6667, 0.5, 0.0689], ["C", 0.8333, 0.8333, 0.0689], ["C", 0.6667, 1.0, 0.0689], ["C", 0.8333, 0.3333, 0.0689], ["C", 0.0, 0.6667, 0.0689], ["C", 0.0, 0.1667, 0.0689], ["Si", 0.1667, 0.5, 0.1105], ["Si", 0.3333, 0.8333, 0.1105], ["Si", 0.1667, 1.0, 0.1105], ["Si", 0.3333, 0.3333, 0.1105], ["Si", 0.5, 0.6667, 0.1105], ["Si", 0.5, 0.1667, 0.1105], ["Si", 0.6667, 0.5, 0.1105], ["Si", 0.8333, 0.8333, 0.1105], ["Si", 0.6667, 1.0, 0.1105], ["Si", 0.8333, 0.3333, 0.1105], ["Si", 0.0, 0.6667, 0.1105], ["Si", 0.0, 0.1667, 0.1105], ["C", 0.1667, 0.6667, 0.1243], ["C", 0.3333, 0.0, 0.1243], ["C", 0.1667, 0.1667, 0.1243], ["C", 0.3333, 0.5, 0.1243], ["C", 0.5, 0.8333, 0.1243], ["C", 0.5, 0.3333, 0.1243], ["C", 0.6667, 0.6667, 0.1243], ["C", 0.8333, 0.0, 0.1243], ["C", 0.6667, 0.1667, 0.1243], ["C", 0.8333, 0.5, 0.1243], ["C", 0.0, 0.8333, 0.1243], ["C", 0.0, 0.3333, 0.1243], ["Si", 0.1667, 0.6667, 0.1657], ["Si", 0.3333, 0.0, 0.1657], ["Si", 0.1667, 0.1667, 0.1657], ["Si", 0.3333, 0.5, 0.1657], ["Si", 0.5, 0.8333, 0.1657], ["Si", 0.5, 0.3333, 0.1657], ["Si", 0.6667, 0.6667, 0.1657], ["Si", 0.8333, 0.0, 0.1657], ["Si", 0.6667, 0.1667, 0.1657], ["Si", 0.8333, 0.5, 0.1657], ["Si", 0.0, 0.8333, 0.1657], ["Si", 0.0, 0.3333, 0.1657], ["C", 1.0, 0.5, 0.1794], ["C", 0.1667, 0.8333, 0.1794], ["C", 0.0, 0.0, 0.1794], ["C", 0.1667, 0.3333, 0.1794], ["C", 0.3333, 0.6667, 0.1794], ["C", 0.3333, 0.1667, 0.1794], ["C", 0.5, 0.5, 0.1794], ["C", 0.6667, 0.8333, 0.1794], ["C", 0.5, 1.0, 0.1794], ["C", 0.6667, 0.3333, 0.1794], ["C", 0.8333, 0.6667, 0.1794], ["C", 0.8333, 0.1667, 0.1794], ["Si", 1.0, 0.5, 0.2209], ["Si", 0.1667, 0.8333, 0.2209], ["Si", 0.0, 0.0, 0.2209], ["Si", 0.1667, 0.3333, 0.2209], ["Si", 0.3333, 0.6667, 0.2209], ["Si", 0.3333, 0.1667, 0.2209], ["Si", 0.5, 0.5, 0.2209], ["Si", 0.6667, 0.8333, 0.2209], ["Si", 0.5, 1.0, 0.2209], ["Si", 0.6667, 0.3333, 0.2209], ["Si", 0.8333, 0.6667, 0.2209], ["Si", 0.8333, 0.1667, 0.2209], ["C", 0.1667, 0.6667, 0.2347], ["C", 0.3333, 0.0, 0.2347], ["C", 0.1667, 0.1667, 0.2347], ["C", 0.3333, 0.5, 0.2347], ["C", 0.5, 0.8333, 0.2347], ["C", 0.5, 0.3333, 0.2347], ["C", 0.6667, 0.6667, 0.2347], ["C", 0.8333, 0.0, 0.2347], ["C", 0.6667, 0.1667, 0.2347], ["C", 0.8333, 0.5, 0.2347], ["C", 0.0, 0.8333, 0.2347], ["C", 0.0, 0.3333, 0.2347], ["H", 0.1667, 0.6667, 0.2582], ["H", 0.3333, 0.0, 0.2582], ["H", 0.1667, 0.1667, 0.2582], ["H", 0.3333, 0.5, 0.2582], ["H", 0.5, 0.8333, 0.2582], ["H", 0.5, 0.3333, 0.2582], ["H", 0.6667, 0.6667, 0.2582], ["H", 0.8333, 0.0, 0.2582], ["H", 0.6667, 0.1667, 0.2582], ["H", 0.8333, 0.5, 0.2582], ["H", 0.0, 0.8333, 0.2582], ["H", 0.0, 0.3333, 0.2582], ["O", 0.2815, 0.8973, 0.6925], ["Ti", 0.2927, 0.4843, 0.8856], ["O", 0.4773, 0.9717, 0.6356], ["Ti", 0.535, 0.6678, 0.6637], ["O", 0.323, 0.3678, 0.7424], ["Ti", 0.9845, 0.6524, 0.6599], ["O", 0.8996, 0.0826, 0.9206], ["O", 0.0159, 0.8374, 0.6798], ["O", 0.1894, 0.0937, 0.8849], ["O", 0.5021, 0.2406, 0.908], ["O", 0.7951, 0.0283, 0.685], ["O", 0.5009, 0.835, 0.6794], ["Ti", 0.1801, 0.9863, 0.7007], ["O", 0.2005, 0.5616, 0.9085], ["O", 0.3592, 0.1779, 0.6376], ["O", 0.8889, 0.7891, 0.756], ["Ti", 0.5922, 0.4636, 0.8203], ["Ti", 0.874, 0.8949, 0.6725], ["O", 0.6833, 0.5127, 0.9157], ["O", 0.3775, 0.9752, 0.7791], ["O", 0.1543, 0.8184, 0.9664], ["O", 0.0595, 0.7164, 0.8022], ["O", 0.9883, 0.9902, 0.9654], ["O", 0.2933, 0.7711, 0.8262], ["O", 0.7662, 0.5605, 0.7999], ["O", 0.9936, 0.0193, 0.7059], ["O", 0.1304, 0.3047, 0.8824], ["O", 0.0319, 0.5375, 0.8613], ["Si", 0.0329, 0.5168, 0.8966], ["O", 0.3352, 0.1773, 0.6962], ["O", 0.5182, 0.5346, 0.6355], ["O", 0.1241, 0.7158, 0.748], ["O", 0.18, 0.6115, 0.6811], ["O", 0.6995, 0.2113, 0.7719], ["Si", 0.2054, 0.4723, 0.6688], ["O", 0.8479, 0.6679, 0.6371], ["O", 0.4247, 0.4414, 0.8987], ["O", 0.1307, 0.3189, 0.9623], ["O", 0.6957, 0.8375, 0.9643], ["O", 0.0315, 0.1951, 0.7425], ["Si", 0.7421, 0.3139, 0.7432], ["O", 0.8152, 0.6607, 0.9636], ["O", 0.6626, 0.8402, 0.6367], ["O", 0.5919, 0.1145, 0.8264], ["O", 0.1492, 0.1914, 0.8337], ["O", 0.9889, 0.5127, 0.6361], ["Ti", 0.2597, 0.7846, 0.7827], ["O", 0.9904, 0.8698, 0.9145], ["Ti", 0.9088, 0.6492, 0.7737], ["Ti", 0.4401, 0.6921, 0.8187], ["Ti", 0.8493, 0.8692, 0.9383], ["O", 0.4966, 0.0278, 0.9623], ["O", 0.3647, 0.5241, 0.6824], ["Ti", 0.1158, 0.7097, 0.8412], ["O", 0.3637, 0.6959, 0.7811], ["O", 0.5985, 0.4262, 0.8598], ["O", 0.5291, 0.5045, 0.9639], ["Si", 0.1366, 0.9288, 0.8961], ["O", 0.8231, 0.2621, 0.72], ["O", 0.7036, 0.047, 0.8757], ["O", 0.139, 0.4722, 0.7398], ["O", 0.021, 0.5122, 0.9654], ["Si", 0.0473, 0.1852, 0.8067], ["O", 0.509, 0.5677, 0.8116], ["O", 0.351, 0.5873, 0.8532], ["O", 0.8315, 0.1916, 0.9659], ["O", 0.021, 0.0462, 0.7873], ["O", 0.1463, 0.337, 0.7888], ["Ti", 0.5309, 0.1479, 0.7923], ["O", 0.17, 0.8068, 0.6375], ["Ti", 0.0568, 0.5681, 0.7225], ["O", 0.336, 0.162, 0.9633], ["O", 0.5883, 0.3096, 0.7371], ["Ti", 0.5175, 0.2593, 0.6636], ["Si", 0.6738, 0.5078, 0.9506], ["O", 0.4942, 0.292, 0.8012], ["Ti", 0.9367, 0.1865, 0.7064], ["O", 0.1775, 0.3828, 0.6377], ["Si", 0.0994, 0.1538, 0.8674], ["Ti", 0.9687, 0.2628, 0.9386], ["Ti", 0.0063, 0.9873, 0.7496], ["Si", 0.8049, 0.9945, 0.8914], ["O", 0.7891, 0.1503, 0.6359], ["O", 0.0735, 0.3338, 0.6868], ["O", 0.9719, 0.9905, 0.6383], ["Ti", 0.4494, 0.3367, 0.7186], ["O", 0.0254, 0.6425, 0.9146], ["O", 0.6551, 0.339, 0.6354], ["O", 0.5585, 0.4185, 0.6869], ["O", 0.926, 0.5631, 0.6949], ["O", 0.6085, 0.8617, 0.8241], ["O", 0.8912, 0.1623, 0.817], ["Si", 0.172, 0.3523, 0.7535], ["Ti", 0.3321, 0.8088, 0.6642], ["O", 0.926, 0.3573, 0.9097], ["O", 0.8724, 0.4835, 0.7501], ["Ti", 0.6471, 0.0325, 0.6625], ["O", 0.9283, 0.0287, 0.8663], ["O", 0.7038, 0.7339, 0.6839], ["Ti", 0.414, 0.0978, 0.9358], ["O", 0.7271, 0.8353, 0.9051], ["O", 0.2732, 0.9418, 0.9153], ["O", 0.1712, 0.9932, 0.7406], ["O", 0.6742, 0.3659, 0.9645], ["Si", 0.551, 0.4, 0.8941], ["O", 0.1175, 0.8391, 0.8657], ["Ti", 0.7139, 0.0502, 0.8355], ["O", 0.5896, 0.1477, 0.6795], ["O", 0.3184, 0.6811, 0.9632], ["O", 0.3435, 0.6701, 0.6362], ["Ti", 0.1565, 0.6762, 0.9452]]}, "structure_after_r2scan": {"lattice_angstrom": [[9.228, 5.328, 0.0], [-9.228, 5.328, 0.0], [0.0, 0.0, 45.591]], "sites_fractional": [["Si", 0.9963, 0.4974, 0.6002], ["Si", 0.1659, 0.8264, 0.6016], ["Si", 0.9954, 0.9973, 0.6029], ["Si", 0.1675, 0.3392, 0.6025], ["Si", 0.3345, 0.6635, 0.5994], ["Si", 0.336, 0.1671, 0.6022], ["Si", 0.5026, 0.5026, 0.6001], ["Si", 0.6666, 0.8327, 0.6005], ["Si", 0.4937, 0.9922, 0.5998], ["Si", 0.6641, 0.3326, 0.6001], ["Si", 0.8339, 0.6648, 0.601], ["Si", 0.8252, 0.1618, 0.601], ["C", 0.1661, 0.6625, 0.5867], ["C", 0.3292, 0.9968, 0.5879], ["C", 0.1658, 0.1674, 0.5904], ["C", 0.3337, 0.4982, 0.5866], ["C", 0.4998, 0.8307, 0.5862], ["C", 0.4984, 0.3334, 0.587], ["C", 0.6698, 0.6682, 0.587], ["C", 0.8325, 0.9994, 0.5873], ["C", 0.6605, 0.1634, 0.587], ["C", 0.8311, 0.4983, 0.5867], ["C", 0.0014, 0.833, 0.5884], ["C", 0.9963, 0.3297, 0.5884], ["Si", 0.1666, 0.666, 0.5457], ["Si", 0.3322, 0.9993, 0.5461], ["Si", 0.1664, 0.1669, 0.5471], ["Si", 0.3333, 0.4994, 0.5456], ["Si", 0.5002, 0.8328, 0.5454], ["Si", 0.4994, 0.3333, 0.5458], ["Si", 0.6677, 0.6672, 0.5458], ["Si", 0.8333, 0.9998, 0.546], ["Si", 0.6653, 0.1659, 0.5457], ["Si", 0.8327, 0.4997, 0.5456], ["Si", 0.0004, 0.8335, 0.5464], ["Si", 0.9993, 0.3323, 0.5463], ["C", 0.1667, 0.5, 0.5322], ["C", 0.3333, 0.8333, 0.5322], ["C", 0.1667, 1.0, 0.5322], ["C", 0.3333, 0.3333, 0.5322], ["C", 0.5, 0.6667, 0.5322], ["C", 0.5, 0.1667, 0.5322], ["C", 0.6667, 0.5, 0.5322], ["C", 0.8333, 0.8333, 0.5322], ["C", 0.6667, 1.0, 0.5322], ["C", 0.8333, 0.3333, 0.5322], ["C", 0.0, 0.6667, 0.5322], ["C", 0.0, 0.1667, 0.5322], ["Si", 0.1667, 0.5, 0.4906], ["Si", 0.3333, 0.8333, 0.4906], ["Si", 0.1667, 1.0, 0.4906], ["Si", 0.3333, 0.3333, 0.4906], ["Si", 0.5, 0.6667, 0.4906], ["Si", 0.5, 0.1667, 0.4906], ["Si", 0.6667, 0.5, 0.4906], ["Si", 0.8333, 0.8333, 0.4906], ["Si", 0.6667, 1.0, 0.4906], ["Si", 0.8333, 0.3333, 0.4906], ["Si", 0.0, 0.6667, 0.4906], ["Si", 0.0, 0.1667, 0.4906], ["C", 0.1667, 0.6667, 0.4768], ["C", 0.3333, 0.0, 0.4768], ["C", 0.1667, 0.1667, 0.4768], ["C", 0.3333, 0.5, 0.4768], ["C", 0.5, 0.8333, 0.4768], ["C", 0.5, 0.3333, 0.4768], ["C", 0.6667, 0.6667, 0.4768], ["C", 0.8333, 0.0, 0.4768], ["C", 0.6667, 0.1667, 0.4768], ["C", 0.8333, 0.5, 0.4768], ["C", 0.0, 0.8333, 0.4768], ["C", 0.0, 0.3333, 0.4768], ["Si", 0.1667, 0.6667, 0.4354], ["Si", 0.3333, 0.0, 0.4354], ["Si", 0.1667, 0.1667, 0.4354], ["Si", 0.3333, 0.5, 0.4354], ["Si", 0.5, 0.8333, 0.4354], ["Si", 0.5, 0.3333, 0.4354], ["Si", 0.6667, 0.6667, 0.4354], ["Si", 0.8333, 0.0, 0.4354], ["Si", 0.6667, 0.1667, 0.4354], ["Si", 0.8333, 0.5, 0.4354], ["Si", 0.0, 0.8333, 0.4354], ["Si", 0.0, 0.3333, 0.4354], ["C", 1.0, 0.5, 0.4217], ["C", 0.1667, 0.8333, 0.4217], ["C", 0.0, 0.0, 0.4217], ["C", 0.1667, 0.3333, 0.4217], ["C", 0.3333, 0.6667, 0.4217], ["C", 0.3333, 0.1667, 0.4217], ["C", 0.5, 0.5, 0.4217], ["C", 0.6667, 0.8333, 0.4217], ["C", 0.5, 1.0, 0.4217], ["C", 0.6667, 0.3333, 0.4217], ["C", 0.8333, 0.6667, 0.4217], ["C", 0.8333, 0.1667, 0.4217], ["Si", 1.0, 0.5, 0.3802], ["Si", 0.1667, 0.8333, 0.3802], ["Si", 0.0, 0.0, 0.3802], ["Si", 0.1667, 0.3333, 0.3802], ["Si", 0.3333, 0.6667, 0.3802], ["Si", 0.3333, 0.1667, 0.3802], ["Si", 0.5, 0.5, 0.3802], ["Si", 0.6667, 0.8333, 0.3802], ["Si", 0.5, 1.0, 0.3802], ["Si", 0.6667, 0.3333, 0.3802], ["Si", 0.8333, 0.6667, 0.3802], ["Si", 0.8333, 0.1667, 0.3802], ["C", 0.1667, 0.6667, 0.3663], ["C", 0.3333, 0.0, 0.3663], ["C", 0.1667, 0.1667, 0.3663], ["C", 0.3333, 0.5, 0.3663], ["C", 0.5, 0.8333, 0.3663], ["C", 0.5, 0.3333, 0.3663], ["C", 0.6667, 0.6667, 0.3663], ["C", 0.8333, 0.0, 0.3663], ["C", 0.6667, 0.1667, 0.3663], ["C", 0.8333, 0.5, 0.3663], ["C", 0.0, 0.8333, 0.3663], ["C", 0.0, 0.3333, 0.3663], ["H", 0.1667, 0.6667, 0.3429], ["H", 0.3333, 0.0, 0.3429], ["H", 0.1667, 0.1667, 0.3429], ["H", 0.3333, 0.5, 0.3429], ["H", 0.5, 0.8333, 0.3429], ["H", 0.5, 0.3333, 0.3429], ["H", 0.6667, 0.6667, 0.3429], ["H", 0.8333, 0.0, 0.3429], ["H", 0.6667, 0.1667, 0.3429], ["H", 0.8333, 0.5, 0.3429], ["H", 0.0, 0.8333, 0.3429], ["H", 0.0, 0.3333, 0.3429], ["Si", 0.0048, 0.5034, 0.0013], ["Si", 0.1655, 0.8322, 0.0023], ["Si", 0.9996, 0.0007, 0.0006], ["Si", 0.1621, 0.3312, 0.9982], ["Si", 0.3342, 0.6706, 0.9988], ["Si", 0.3335, 0.1655, 0.9994], ["Si", 0.5034, 0.5007, 0.9994], ["Si", 0.6725, 0.8356, 0.9992], ["Si", 0.5005, 0.0031, 0.9989], ["Si", 0.669, 0.3367, 0.001], ["Si", 0.8337, 0.6681, 0.0013], ["Si", 0.8333, 0.1696, 0.0013], ["C", 0.1696, 0.6682, 0.0154], ["C", 0.3337, 0.0004, 0.0138], ["C", 0.1681, 0.1683, 0.0128], ["C", 0.3336, 0.5, 0.0109], ["C", 0.5035, 0.8363, 0.0119], ["C", 0.4995, 0.3328, 0.0137], ["C", 0.6669, 0.6671, 0.0143], ["C", 0.8344, 0.0032, 0.0142], ["C", 0.6659, 0.1685, 0.0136], ["C", 0.8362, 0.5025, 0.0141], ["C", 0.9988, 0.8337, 0.0144], ["C", 0.001, 0.3349, 0.0143], ["Si", 0.1674, 0.6667, 0.0558], ["Si", 0.3337, 0.0002, 0.0552], ["Si", 0.167, 0.1672, 0.0547], ["Si", 0.3331, 0.4997, 0.0541], ["Si", 0.5006, 0.834, 0.0543], ["Si", 0.4994, 0.3329, 0.0551], ["Si", 0.6665, 0.6667, 0.0553], ["Si", 0.8333, 0.0004, 0.0552], ["Si", 0.6661, 0.1667, 0.0552], ["Si", 0.834, 0.5006, 0.0555], ["Si", 0.9992, 0.833, 0.0556], ["Si", 0.0005, 0.3336, 0.0554], ["C", 0.1667, 0.5, 0.0689], ["C", 0.3333, 0.8333, 0.0689], ["C", 0.1667, 1.0, 0.0689], ["C", 0.3333, 0.3333, 0.0689], ["C", 0.5, 0.6667, 0.0689], ["C", 0.5, 0.1667, 0.0689], ["C", 0.6667, 0.5, 0.0689], ["C", 0.8333, 0.8333, 0.0689], ["C", 0.6667, 1.0, 0.0689], ["C", 0.8333, 0.3333, 0.0689], ["C", 0.0, 0.6667, 0.0689], ["C", 0.0, 0.1667, 0.0689], ["Si", 0.1667, 0.5, 0.1105], ["Si", 0.3333, 0.8333, 0.1105], ["Si", 0.1667, 1.0, 0.1105], ["Si", 0.3333, 0.3333, 0.1105], ["Si", 0.5, 0.6667, 0.1105], ["Si", 0.5, 0.1667, 0.1105], ["Si", 0.6667, 0.5, 0.1105], ["Si", 0.8333, 0.8333, 0.1105], ["Si", 0.6667, 1.0, 0.1105], ["Si", 0.8333, 0.3333, 0.1105], ["Si", 0.0, 0.6667, 0.1105], ["Si", 0.0, 0.1667, 0.1105], ["C", 0.1667, 0.6667, 0.1243], ["C", 0.3333, 0.0, 0.1243], ["C", 0.1667, 0.1667, 0.1243], ["C", 0.3333, 0.5, 0.1243], ["C", 0.5, 0.8333, 0.1243], ["C", 0.5, 0.3333, 0.1243], ["C", 0.6667, 0.6667, 0.1243], ["C", 0.8333, 0.0, 0.1243], ["C", 0.6667, 0.1667, 0.1243], ["C", 0.8333, 0.5, 0.1243], ["C", 0.0, 0.8333, 0.1243], ["C", 0.0, 0.3333, 0.1243], ["Si", 0.1667, 0.6667, 0.1657], ["Si", 0.3333, 0.0, 0.1657], ["Si", 0.1667, 0.1667, 0.1657], ["Si", 0.3333, 0.5, 0.1657], ["Si", 0.5, 0.8333, 0.1657], ["Si", 0.5, 0.3333, 0.1657], ["Si", 0.6667, 0.6667, 0.1657], ["Si", 0.8333, 0.0, 0.1657], ["Si", 0.6667, 0.1667, 0.1657], ["Si", 0.8333, 0.5, 0.1657], ["Si", 0.0, 0.8333, 0.1657], ["Si", 0.0, 0.3333, 0.1657], ["C", 1.0, 0.5, 0.1794], ["C", 0.1667, 0.8333, 0.1794], ["C", 0.0, 0.0, 0.1794], ["C", 0.1667, 0.3333, 0.1794], ["C", 0.3333, 0.6667, 0.1794], ["C", 0.3333, 0.1667, 0.1794], ["C", 0.5, 0.5, 0.1794], ["C", 0.6667, 0.8333, 0.1794], ["C", 0.5, 1.0, 0.1794], ["C", 0.6667, 0.3333, 0.1794], ["C", 0.8333, 0.6667, 0.1794], ["C", 0.8333, 0.1667, 0.1794], ["Si", 1.0, 0.5, 0.2209], ["Si", 0.1667, 0.8333, 0.2209], ["Si", 0.0, 0.0, 0.2209], ["Si", 0.1667, 0.3333, 0.2209], ["Si", 0.3333, 0.6667, 0.2209], ["Si", 0.3333, 0.1667, 0.2209], ["Si", 0.5, 0.5, 0.2209], ["Si", 0.6667, 0.8333, 0.2209], ["Si", 0.5, 1.0, 0.2209], ["Si", 0.6667, 0.3333, 0.2209], ["Si", 0.8333, 0.6667, 0.2209], ["Si", 0.8333, 0.1667, 0.2209], ["C", 0.1667, 0.6667, 0.2347], ["C", 0.3333, 0.0, 0.2347], ["C", 0.1667, 0.1667, 0.2347], ["C", 0.3333, 0.5, 0.2347], ["C", 0.5, 0.8333, 0.2347], ["C", 0.5, 0.3333, 0.2347], ["C", 0.6667, 0.6667, 0.2347], ["C", 0.8333, 0.0, 0.2347], ["C", 0.6667, 0.1667, 0.2347], ["C", 0.8333, 0.5, 0.2347], ["C", 0.0, 0.8333, 0.2347], ["C", 0.0, 0.3333, 0.2347], ["H", 0.1667, 0.6667, 0.2582], ["H", 0.3333, 0.0, 0.2582], ["H", 0.1667, 0.1667, 0.2582], ["H", 0.3333, 0.5, 0.2582], ["H", 0.5, 0.8333, 0.2582], ["H", 0.5, 0.3333, 0.2582], ["H", 0.6667, 0.6667, 0.2582], ["H", 0.8333, 0.0, 0.2582], ["H", 0.6667, 0.1667, 0.2582], ["H", 0.8333, 0.5, 0.2582], ["H", 0.0, 0.8333, 0.2582], ["H", 0.0, 0.3333, 0.2582], ["O", 0.2691, 0.8625, 0.6943], ["Ti", 0.301, 0.4645, 0.8855], ["O", 0.475, 0.9624, 0.6359], ["Ti", 0.5324, 0.6569, 0.6633], ["O", 0.3257, 0.3441, 0.7428], ["Ti", 0.9828, 0.6427, 0.6595], ["O", 0.9026, 0.0671, 0.92], ["O", 0.0149, 0.8252, 0.6796], ["O", 0.2046, 0.0793, 0.886], ["O", 0.5148, 0.2245, 0.9085], ["O", 0.7961, 0.011, 0.684], ["O", 0.4998, 0.8232, 0.6793], ["Ti", 0.178, 0.9605, 0.7015], ["O", 0.2147, 0.5472, 0.9079], ["O", 0.3604, 0.1726, 0.6379], ["O", 0.8918, 0.7589, 0.7575], ["Ti", 0.6019, 0.4387, 0.8202], ["Ti", 0.8686, 0.8764, 0.6714], ["O", 0.6895, 0.5016, 0.9158], ["O", 0.389, 0.9511, 0.7782], ["O", 0.1544, 0.8174, 0.9667], ["O", 0.0697, 0.6977, 0.8027], ["O", 0.9927, 0.989, 0.9654], ["O", 0.3049, 0.7552, 0.8265], ["O", 0.7776, 0.5281, 0.8009], ["O", 0.9785, 0.9874, 0.7082], ["O", 0.1384, 0.2858, 0.8823], ["O", 0.0482, 0.5241, 0.8611], ["Si", 0.0492, 0.5053, 0.8966], ["O", 0.3356, 0.1487, 0.6971], ["O", 0.5183, 0.5247, 0.6355], ["O", 0.1267, 0.6907, 0.7494], ["O", 0.1807, 0.5889, 0.6811], ["O", 0.7159, 0.1895, 0.7738], ["Si", 0.2048, 0.4505, 0.6698], ["O", 0.8483, 0.6652, 0.6373], ["O", 0.4308, 0.4182, 0.8984], ["O", 0.1328, 0.3147, 0.9622], ["O", 0.7001, 0.8346, 0.9642], ["O", 0.0362, 0.1717, 0.743], ["Si", 0.7482, 0.2864, 0.7444], ["O", 0.8176, 0.6568, 0.9636], ["O", 0.6628, 0.8339, 0.6368], ["O", 0.5922, 0.0908, 0.826], ["O", 0.1602, 0.1716, 0.8339], ["O", 0.988, 0.5061, 0.6358], ["Ti", 0.2677, 0.7618, 0.7834], ["O", 0.0, 0.8592, 0.9159], ["Ti", 0.9184, 0.6222, 0.7741], ["Ti", 0.448, 0.6651, 0.8181], ["Ti", 0.854, 0.8574, 0.9395], ["O", 0.4991, 0.0211, 0.9628], ["O", 0.3673, 0.5101, 0.6821], ["Ti", 0.1283, 0.697, 0.8415], ["O", 0.3646, 0.6654, 0.7817], ["O", 0.6102, 0.4067, 0.8601], ["O", 0.533, 0.5013, 0.9636], ["Si", 0.1442, 0.9119, 0.8971], ["O", 0.8212, 0.231, 0.7202], ["O", 0.7133, 0.0219, 0.8738], ["O", 0.1417, 0.4497, 0.7396], ["O", 0.0235, 0.5165, 0.9655], ["Si", 0.055, 0.1632, 0.8073], ["O", 0.5242, 0.5473, 0.8107], ["O", 0.3566, 0.5608, 0.852], ["O", 0.8333, 0.1842, 0.9655], ["O", 0.0241, 0.0221, 0.7881], ["O", 0.1509, 0.3147, 0.7891], ["Ti", 0.5393, 0.1273, 0.7914], ["O", 0.1692, 0.7988, 0.6378], ["Ti", 0.0652, 0.5516, 0.7217], ["O", 0.3386, 0.1567, 0.9631], ["O", 0.5877, 0.2709, 0.74], ["Ti", 0.5184, 0.2478, 0.6634], ["Si", 0.6766, 0.502, 0.9507], ["O", 0.4986, 0.2681, 0.8013], ["Ti", 0.9388, 0.1602, 0.7071], ["O", 0.1763, 0.374, 0.6377], ["Si", 0.1126, 0.1354, 0.8678], ["Ti", 0.9715, 0.2458, 0.9384], ["Ti", 0.0025, 0.9585, 0.7506], ["Si", 0.8156, 0.9739, 0.8907], ["O", 0.7885, 0.1434, 0.6361], ["O", 0.0794, 0.3085, 0.6878], ["O", 0.9741, 0.984, 0.6386], ["Ti", 0.4485, 0.3011, 0.7212], ["O", 0.0397, 0.6332, 0.9133], ["O", 0.6571, 0.3348, 0.6359], ["O", 0.5547, 0.3946, 0.6905], ["O", 0.9349, 0.5554, 0.6955], ["O", 0.6149, 0.8383, 0.8226], ["O", 0.8995, 0.1401, 0.8182], ["Si", 0.1743, 0.3296, 0.7537], ["Ti", 0.3316, 0.7942, 0.6631], ["O", 0.938, 0.3475, 0.9099], ["O", 0.8764, 0.4575, 0.7496], ["Ti", 0.6485, 0.0205, 0.662], ["O", 0.9438, 0.0061, 0.8672], ["O", 0.7, 0.7158, 0.6833], ["Ti", 0.415, 0.0862, 0.9367], ["O", 0.7366, 0.8166, 0.9053], ["O", 0.2793, 0.9211, 0.9164], ["O", 0.169, 0.9687, 0.7415], ["O", 0.6774, 0.3621, 0.965], ["Si", 0.5613, 0.3823, 0.8943], ["O", 0.1257, 0.8243, 0.8663], ["Ti", 0.7161, 0.0266, 0.834], ["O", 0.5889, 0.1345, 0.6793], ["O", 0.321, 0.6793, 0.9632], ["O", 0.3465, 0.6642, 0.6356], ["Ti", 0.1627, 0.6788, 0.9456]]}, "definitions": "The barrier for holes is the channel's valence edge less the insulator's, and that for electrons is the insulator's conduction edge less the channel's. By our own rule, the glass's valence edge passes over one filled level for every 20 anions, which in oxides usually puts it 0.2 to 0.7 eV under the highest, and with nitrogen can put it further. Its conduction edge passes over up to as many empty levels that are spread over fewer than ten atoms.", "run_times": ["r²SCAN and HSE06 on the channel's crystal (8 atoms): 8 s on 16 vCPUs (Intel Xeon).", "melt, quench and vibrations of the glass with PET-MAD, 6 runs (108 atoms): 1,566 to 6,342 s each on 4 vCPUs (AMD EPYC, Intel Xeon).", "r²SCAN relaxation of the glass in the DFT code, 6 runs (108 atoms): 240 to 844 s each on 16 vCPUs (AMD EPYC, Intel Xeon).", "levels of the glass in the DFT code, once with HSE06 and twice with dielectric-dependent PBE0, 6 runs (108 atoms): 323 to 597 s each on 16 vCPUs (AMD EPYC, Intel Xeon).", "melt and quench of the insulator on the channel with PET-MAD, 10 runs (279 atoms): 758 to 2,045 s each on 16 vCPUs (AMD EPYC, Intel Xeon).", "r²SCAN relaxation of the stack in the DFT code, 10 runs (375 atoms): 203 to 342 s each on 16 vCPUs (AMD EPYC, Intel Xeon)."]}